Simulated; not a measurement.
{"material": "amorphous Ge₁₇Sb₁₃As₉Se₆₁", "family": "selector and phase-change alloys", "design": {"base": "Se", "second": "Ge", "second_percent": 17, "third": "As", "third_percent": 9, "fourth": "Sb", "fourth_percent": 13}, "nominal_atomic_percent": {"As": 9.0, "Ge": 17.0, "Sb": 13.0, "Se": 61.0}, "method": "One cell of this glass, which learned potentials quenched from the melt and DFT then relaxed. One cell's values scatter about the glass's. The melts were cooled under a load, which was chosen to bring six trial glasses near their measured densities. So fast a quench leaves more disorder than a real glass has, and the composition may really crystallise or unmix. VASP then calculated the cells in r²SCAN+rVV10 at one k-point, without spin. A cell counts as relaxed if no force is over 0.15 eV/Å. A learned potential proposes how the ions follow a strain or a field, and directions in which it slides are pinned. That can leave one cell's modulus a fifth too high. The moduli are Voigt's averages, an upper bound. Neighbours are counted within 0.4 Å of the sum of their covalent radii but not across four-membered rings, and their means are over the atoms. The mean bond length averages each kind of bond's median. The formation energy is from the elements' crystals and molecules, whose runs had their own cutoff and k-meshes, with no correction. The electrons' responses are plain r²SCAN's. The spectrum is of independent electrons on a finer mesh, with the empty bands raised by HSE06's shift. Tauc's line is fitted where α is 100,000 to 400,000 per cm. The index is at 1550 nm, from that spectrum alone. The index leaves out the defects' absorption, below the Tauc gap or under 0.25 eV in r²SCAN. A nearly gapless cell's index can be a fifth from the others'.", "check_against_measurements": {"summary": "Against measurements on chalcogenide films and glasses, this method's mean error, and its root-mean-square error in a change, were: density 3% low and 4% (32 cases, and 1 with no value); Young's modulus 14% low and 20% (32 cases); index 7% high and 11% (18 cases); dielectric constant κ 4% high and 24% (8 cases, and 2 with no value); Tauc gap 22% low and 29% (27 cases). Over amorphous materials of all sorts, they were 1% high and 2% for 50 bond lengths, and 1% high and 13% for 53 coordination numbers. Between like materials the Tauc gap did no better than predicting no change. There were too few cases to judge dielectric constant κ. No formation energy or thermal conductivity was compared.", "properties": {"density": {"bar": "met", "least_change_taken_as_resolved": "10%"}, "Young's modulus": {"bar": "missed, with an error in a change of 20%, against a bar of 13% and 44% for predicting no change", "least_change_taken_as_resolved": "22%"}, "refractive index": {"bar": "missed, with an error in a change of 11%, against a bar of 3.5% and 22% for predicting no change", "least_change_taken_as_resolved": "13%"}, "mean bond length": {"bar": "missed, with an error in a change of 2.7% among films, against a bar of 2% and 22% for predicting no change", "least_change_taken_as_resolved": "4%"}, "mean coordination number": {"bar": "missed, with an error in a change of 13% (15% among films), against a bar of 10% and 69% for predicting no change", "least_change_taken_as_resolved": "17%"}}, "failed": {"Tauc gap, between like materials": "an error in a change of 29%, against a bar of 9% and 24% for predicting no change"}}, "atoms_in_the_cell": {"As": 9, "Ge": 17, "Sb": 13, "Se": 61}, "density_g_per_cm3": 4.588, "youngs_modulus_gpa": 14.166, "mean_coordination": 2.56, "mean_bond_length_angstrom": 2.468, "formation_energy_ev_per_atom": -0.172, "static_dielectric_constant": 11.442, "refractive_index": 2.751, "tauc_gap_ev": 1.644, "bulk_modulus_gpa": 13.531, "shear_modulus_gpa": 5.344, "electronic_dielectric_constant": 7.212, "hse06_gap_between_levels_at_gamma_ev": 0.971, "failures": [], "structure_from_the_learned_potential": {"cubic_cell_side_angstrom": 14.399, "positions_angstrom": {"As": [[4.254, 7.903, 5.612], [9.071, 7.192, 9.297], [11.894, 0.74, 8.281], [10.426, 2.689, 7.707], [2.977, 11.952, 9.182], [3.507, 14.251, 7.846], [9.809, 0.014, 2.1], [5.076, 2.792, 14.254], [12.939, 0.949, 0.049]], "Ge": [[4.581, 2.411, 3.394], [6.506, 12.819, 9.038], [14.174, 11.228, 14.212], [2.723, 4.781, 5.199], [6.95, 9.022, 3.154], [1.345, 7.896, 3.378], [9.634, 6.54, 3.446], [0.0, 10.971, 10.385], [5.893, 10.931, 0.1], [11.997, 9.275, 12.196], [14.399, 11.325, 2.929], [6.991, 0.774, 3.489], [9.083, 0.485, 10.24], [1.858, 1.661, 13.359], [13.76, 0.954, 6.382], [3.954, 8.273, 1.515], [0.384, 4.113, 7.776]], "Sb": [[7.712, 3.74, 10.311], [13.71, 5.104, 10.809], [4.392, 12.635, 5.903], [5.841, 8.483, 8.909], [10.41, 13.482, 6.722], [5.283, 5.137, 12.912], [3.078, 6.214, 10.011], [11.465, 7.269, 0.637], [3.085, 12.933, 12.972], [14.106, 10.964, 6.636], [9.617, 10.961, 0.414], [11.794, 3.628, 1.972], [10.725, 5.702, 6.439]], "Se": [[12.574, 9.504, 9.932], [0.644, 12.628, 4.779], [3.095, 10.704, 7.14], [4.86, 0.236, 2.523], [8.053, 9.311, 9.91], [2.794, 3.562, 14.37], [11.876, 6.434, 4.194], [7.089, 6.163, 8.368], [13.795, 1.886, 2.079], [7.837, 5.321, 12.363], [13.516, 3.385, 5.951], [5.101, 11.338, 10.239], [8.51, 5.268, 5.033], [8.481, 13.422, 3.948], [4.805, 5.776, 4.706], [3.973, 9.586, 13.958], [1.984, 9.794, 10.466], [7.671, 9.793, 13.522], [11.432, 0.529, 10.612], [2.311, 2.974, 3.735], [13.964, 6.24, 8.437], [10.938, 11.331, 12.626], [6.42, 8.801, 5.482], [1.698, 11.055, 1.302], [8.63, 12.581, 10.04], [3.28, 9.367, 3.69], [11.665, 0.658, 5.075], [1.377, 6.228, 11.955], [10.179, 8.058, 7.333], [5.7, 3.906, 1.894], [6.097, 2.156, 5.238], [13.709, 9.114, 3.554], [10.944, 2.322, 14.27], [6.137, 11.143, 2.479], [8.391, 1.957, 1.985], [13.254, 5.396, 0.692], [11.58, 11.182, 6.265], [3.22, 0.771, 11.637], [1.827, 14.27, 0.495], [10.798, 7.28, 12.492], [6.777, 12.187, 6.793], [8.861, 13.418, 0.102], [8.42, 1.429, 8.082], [6.092, 7.297, 1.784], [1.006, 6.458, 5.209], [5.412, 0.526, 9.058], [13.914, 8.963, 13.609], [0.205, 2.867, 9.755], [9.398, 5.708, 1.235], [9.291, 8.923, 3.353], [7.916, 1.592, 11.909], [4.748, 7.834, 11.171], [14.38, 12.653, 8.64], [12.687, 12.131, 1.471], [14.25, 12.578, 12.238], [4.403, 4.038, 10.738], [14.061, 2.279, 12.762], [2.741, 3.953, 7.396], [5.578, 13.138, 13.763], [2.063, 6.835, 1.374], [10.343, 4.054, 9.707]]}}, "structure_relaxed_by_dft": {"cubic_cell_side_angstrom": 14.434, "positions_angstrom": {"As": [[4.384, 8.002, 5.648], [8.958, 7.219, 9.272], [11.909, 0.784, 8.26], [10.408, 2.672, 7.545], [2.977, 12.14, 9.243], [3.571, 14.246, 7.856], [9.778, 0.028, 2.148], [5.097, 2.734, 14.249], [12.907, 0.952, 0.067]], "Ge": [[4.512, 2.496, 3.368], [6.528, 12.857, 9.108], [14.184, 11.196, 14.219], [2.798, 4.877, 5.249], [7.106, 9.021, 3.161], [1.446, 7.945, 3.442], [9.777, 6.498, 3.556], [14.426, 10.895, 10.358], [5.916, 10.899, 0.1], [11.987, 9.29, 12.237], [0.049, 11.381, 2.931], [6.928, 0.861, 3.518], [9.053, 0.541, 10.186], [1.82, 1.607, 13.377], [13.807, 0.939, 6.366], [4.093, 8.218, 1.595], [0.444, 4.087, 7.765]], "Sb": [[7.591, 3.797, 10.15], [13.7, 5.059, 10.826], [4.478, 12.635, 5.904], [5.691, 8.602, 8.957], [10.45, 13.473, 6.734], [5.322, 5.121, 12.929], [2.984, 6.245, 10.07], [11.562, 7.317, 0.702], [2.998, 12.863, 13.057], [14.186, 11.011, 6.635], [9.58, 11.003, 0.433], [11.845, 3.673, 2.004], [10.934, 5.69, 6.563]], "Se": [[12.483, 9.521, 9.956], [0.653, 12.721, 4.775], [3.073, 10.813, 7.219], [4.784, 0.303, 2.53], [7.973, 9.391, 9.79], [2.806, 3.496, 14.384], [12.036, 6.464, 4.258], [6.958, 6.288, 8.281], [13.779, 1.837, 2.101], [7.825, 5.351, 12.221], [13.653, 3.384, 5.893], [5.084, 11.387, 10.295], [8.715, 5.155, 5.132], [8.431, 13.554, 4.037], [4.924, 5.848, 4.809], [4.02, 9.499, 14.061], [1.887, 9.631, 10.407], [7.695, 9.845, 13.468], [11.395, 0.723, 10.591], [2.265, 3.151, 3.721], [14.039, 6.202, 8.456], [11.0, 11.379, 12.732], [6.614, 8.79, 5.475], [1.698, 11.039, 1.251], [8.658, 12.652, 10.144], [3.402, 9.422, 3.675], [11.669, 0.679, 5.113], [1.312, 6.091, 12.045], [10.207, 8.04, 7.364], [5.698, 3.918, 1.839], [6.003, 2.275, 5.241], [13.841, 9.158, 3.605], [10.925, 2.368, 14.356], [6.289, 11.136, 2.467], [8.359, 1.985, 1.98], [13.321, 5.409, 0.681], [11.66, 11.216, 6.154], [3.157, 0.656, 11.671], [1.749, 14.266, 0.498], [10.728, 7.343, 12.643], [6.812, 12.134, 6.881], [8.798, 13.454, 0.161], [8.413, 1.411, 7.979], [6.256, 7.282, 1.81], [1.182, 6.636, 5.387], [5.453, 0.543, 9.084], [13.941, 8.926, 13.604], [0.223, 2.842, 9.742], [9.527, 5.694, 1.322], [9.447, 8.891, 3.425], [7.824, 1.67, 11.792], [4.699, 7.809, 11.235], [14.291, 12.665, 8.666], [12.715, 12.084, 1.468], [14.279, 12.521, 12.233], [4.345, 4.048, 10.781], [14.062, 2.288, 12.82], [2.814, 3.953, 7.417], [5.492, 13.11, 13.87], [2.21, 6.769, 1.515], [10.226, 4.162, 9.486]]}}, "run_times": ["melt and quench on a learned NEP in LAMMPS, and an anneal on PET-MAD-S 1.6, 6 runs (100 atoms): 761 to 852 s each on 4 vCPUs (Intel Xeon).", "r²SCAN+rVV10 relaxation in VASP, 6 runs (100 atoms): 706 to 2,463 s each on 16 vCPUs (AMD EPYC, Intel Xeon).", "r²SCAN response to a field in VASP, 4 runs (100 atoms): 1,384 to 2,588 s each on 16 vCPUs (AMD EPYC, Intel Xeon).", "r²SCAN+rVV10 force constants in VASP, 4 runs (100 atoms): 590 to 664 s each on 16 vCPUs (AMD EPYC, Intel Xeon).", "r²SCAN+rVV10 elastic constants in VASP, 6 runs (100 atoms): 673 to 2,272 s each on 16 vCPUs (AMD EPYC, Intel Xeon).", "HSE06 levels in VASP, 4 runs (100 atoms): 214 to 247 s each on 16 vCPUs (AMD EPYC, Intel Xeon).", "r²SCAN optical spectrum in VASP, 4 runs (100 atoms): 505 to 663 s each on 16 vCPUs (AMD EPYC, Intel Xeon)."]}